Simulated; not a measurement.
{"formula": "Ta7Nb5", "space_group": "Cmmm", "property": "relaxed structure and formation energy", "method": {"name": "r²SCAN", "program": "dft", "known_error": "On alloys and other crystals with few anions or none in our tests, it missed measured formation enthalpies by 0.05 eV per atom and volumes by 1.5% on average."}, "notes": ["A learned potential took the relaxation's first steps, and DFT finished it. No distortion of lower symmetry was looked for, except any that an order of spins or orbitals brings, so the crystal may be unstable against one.", "The values with spin–orbit coupling rest on a further run, with no atom moved. All the others leave it out.", "The hull is built from a list of measured and predicted phases of these elements, in the same method. Most of those were relaxed by a learned potential and then loosely by DFT, which in a few left the potential's cell as it was.", "In our tests the cohesive energies of 22 transition metals missed by 0.4 eV per atom on average, and a compound carries its elements' errors in proportion.", "The states at the Fermi level are averaged over about 0.1 eV.", "A label such as Ta1 counts that element's sites, in the structure's order.", "The formation energy is relative to bcc Ta and bcc Nb."], "caution": "Some of these results are doubtful; see the notes after them.", "structure": {"cell": {"a": 6.608, "b": 19.836, "c": 3.301}, "sites": [["Ta", "2a", 0, 0, 0], ["Ta", "4i", 0, 0.1658, 0], ["Ta", "8q", 0.2476, 0.4169, 0.5], ["Nb", "2b", 0.5, 0, 0], ["Nb", "4f", 0.25, 0.25, 0.5], ["Nb", "4i", 0, 0.3314, 0]], "relaxed_in": "r²SCAN", "before_relaxation": {"source": "a calculated one from the Alexandria database", "space_group": "Cmmm", "cell": {"a": 6.614, "b": 20.066, "c": 3.299}, "sites": [["Ta", "2a", 0, 0, 0], ["Ta", "4i", 0, 0.166, 0], ["Ta", "8q", 0.2486, 0.4168, 0.5], ["Nb", "2b", 0.5, 0, 0], ["Nb", "4f", 0.25, 0.25, 0.5], ["Nb", "4i", 0, 0.3319, 0]]}}, "values": {"formation_energy_eV_per_atom": -0.002, "energy_above_hull_meV_per_atom": 5, "cohesive_energy_eV_per_atom": 7.32, "band_gap_eV": 0.0, "states_at_fermi_level_per_eV_per_atom": 1.33, "unenhanced_sommerfeld_coefficient_mJ_per_K2_per_mol_of_atoms": 3.14, "density_g_per_cm3": 13.29, "volume_Å3_per_atom": 18.03, "magnetic_order": "none", "formation_energy_with_spin_orbit_eV_per_atom": -0.005, "band_gap_with_spin_orbit_eV": 0.0, "states_at_fermi_level_with_spin_orbit_per_eV_per_atom": 1.34, "dimensions_of_bonding": 3, "is_polar": false, "nearest_neighbours_Å": {"Nb–Nb": 2.84, "Ta–Nb": 2.85, "Ta–Ta": 2.86}, "neighbours": {"Ta1": "12 Ta (8 at 2.87, 2 at 3.29 and 2 at 3.30 Å) and 2 Nb at 3.30 Å", "Ta2": "7 Ta (4 at 2.86, 1 at 3.29 and 2 at 3.30 Å) and 7 Nb (4 at 2.87, 1 at 3.29 and 2 at 3.30 Å)", "Ta3": "5 Nb (2 at 2.85, 2 at 2.88 and 1 at 3.31 Å) and 9 Ta (4 at 2.86 to 2.87 and 5 at 3.27 to 3.34 Å)", "Nb1": "10 Ta (8 at 2.85 and 2 at 3.30 Å) and 4 Nb (2 at 3.30 and 2 at 3.34 Å)", "Nb2": "8 Nb (4 at 2.84 and 4 at 3.30 Å) and 6 Ta (4 at 2.87 and 2 at 3.31 Å)", "Nb3": "7 Nb (4 at 2.84, 2 at 3.30 and 1 at 3.34 Å) and 7 Ta (4 at 2.88, 1 at 3.29 and 2 at 3.30 Å)"}, "lowest_mixture_of_other_formulas": [{"formula": "Ta2Nb3", "space_group": "C2/m", "share_of_atoms": 0.694, "formation_energy_eV_per_atom": -0.005, "structure_is_by_analogy": true}, {"formula": "Ta", "space_group": "P-42_1m", "share_of_atoms": 0.306, "formation_energy_eV_per_atom": -0.01, "lies_below_the_elements_reference": true, "structure_is_from": "the Materials Project"}], "energy_above_that_mixture_meV_per_atom": 5}, "notes_on_the_results": {"notes": ["Another structure of this formula, one built by analogy with a form of TaNb₅Mo₆, in space group Immm, lies 5 meV per atom above the crystal, which counts as a tie, and has nearly the same volume.", "The relaxed crystal is itself among the listed phases, one from Alexandria.", "No lower state came from starting with parallel or opposed spins."]}, "run_times": {"relaxation_and_ground_state": ["The learned potential PET-MAD, first guess at the structure, which DFT may not use (12 atoms): 12 s on 4 vCPUs (AMD EPYC).", "r²SCAN single point, 17 runs (12 atoms): from 19 s (48 k-points, spin-polarised) to 2.3 min (144 k-points, spin-polarised, light settings) on 4 vCPUs, summing to 26 min.", "r²SCAN single point, 4 runs: from 16 s (12 atoms, 440 k-points) to 2.2 min (24 atoms, 72 k-points, spin-polarised, light settings) on 16 vCPUs, summing to 4.0 min.", "r²SCAN relaxation, 2 runs (12 atoms, 6 steps): 73 s (440 k-points) and 90 s (168 k-points) on 16 vCPUs (Intel Xeon).", "r²SCAN single point with band energies (12 atoms, 192 k-points, bands at 196 k-points): 21 s on 16 vCPUs (AMD EPYC).", "r²SCAN single point with density of states (12 atoms, 72 k-points, 576-point k-mesh for the density of states): 14 s on 16 vCPUs (AMD EPYC).", "r²SCAN+SOC single point with density of states (12 atoms, 72 k-points, 576-point k-mesh for the density of states): 2.7 min on 16 vCPUs (Intel Xeon).", "Together these used 4.4 vCPU-hours."]}}